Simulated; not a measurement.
{"formula": "SrCaTeSe", "space_group": "R3m", "property": "point defect", "of": {"defect": "Sr vacancy"}, "method": {"name": "DD-RSH-CAM supercell at one k-point, with the atoms held where r²SCAN+rVV10 left them after a search in PBEsol, and corrected for its size", "program": "VASP 6.6.1, with our DFT code for the band gap and the permittivities, and pydefect 0.10.1 for the correction"}, "notes": ["Charges from +2 to −2 were calculated, in a supercell of 48 atoms whose images lie 11.8 Å apart. There, at one mean-value k-point, away from Γ, VASP relaxed 25 defect structures with PBEsol, and then, with r²SCAN+rVV10, the best at each charge that the defect held. A relaxation stops, often at its first step in the second functional, once it is predicted to gain under 4 meV more in the first or 8 meV in the second, and that gain is counted. One that runs out of steps may have up to 50 meV left. The size correction (after Kumagai and Oba) uses a static permittivity of 10.8 to 10.9 by axis.", "VASP then ran DD-RSH-CAM on four of the defect's structures and on the perfect cell, with the atoms held. Those are the states that were stable in r²SCAN or might become so, and the hybrid hasn't tested any other charge. The valence-band top is the perfect cell's highest level, moved by r²SCAN's step from its k-point to the true top, and the gap of 2.9 eV is DD-RSH-CAM's by our DFT code. These values leave out spin–orbit coupling, which narrows the ground state's gap by 0.24 eV. DD-RSH-CAM's share of exact exchange falls from 100% at short range to 19% at long range, which is the inverse of the crystal's electronic permittivity, and is half way between at 0.4 Å.", "At a charge of 0 or above, the vacancy's holes can bond the anions around it in many ways. So further starting structures brought those anions together, or moved one towards the empty site. The most promising new structures, if any, were also relaxed in r²SCAN+rVV10, and count where it finds them clearly lower. A still lower one isn't ruled out.", "The remaining notes are on the crystal's structure and ground state.", "The gap in r²SCAN+rVV10 is typically 20 to 30% too narrow, by our tests.", "With spin–orbit coupling a gap in r²SCAN+rVV10 is usually too narrow, so it needn't be nearer the real one than the gap without."], "caution": "Some of these results are doubtful; see the notes after them.", "values": {"host_band_gap_eV": 2.91, "stable_charges": null, "transition_levels": [{"charges": "+2/-1", "above_valence_band_eV": null, "below_conduction_band_eV": null}, {"charges": "-1/-2", "above_valence_band_eV": 0.75, "below_conduction_band_eV": 2.16}]}, "structure": {"cell": {"a": 4.442, "c": 21.86}, "sites": [["Sr", "3a", 0, 0, 0], ["Ca", "3a", 0, 0, 0.4895], ["Te", "3a", 0, 0, 0.2401], ["Se", "3a", 0, 0, 0.7486]], "relaxed_in": "r²SCAN+rVV10", "starting_structure": "a calculated one from the Alexandria database"}, "ground_state": {"method": "r²SCAN+rVV10", "program": "our DFT code", "energy_above_hull_meV_per_atom": 42, "magnetic_order": "none"}, "notes_on_the_results": {"notes": ["As the Fermi level rises through the gap, the defect's charge seems to go from +2 to −1, then −2. (+2/−1) isn't settled: at a charge of 0, a further hole may well be held like the one before it, but this method can't show by how much. Whatever that state's energy, the charges +1 and −1 cross 0.48 eV above the valence-band top and 2.43 eV below the conduction-band bottom, so the acceptor level is at least that deep. The charge of +2 may not be stable at all, since the state at a charge of 0 may lie lower. (−1/−2) lies 0.75 eV above the valence-band top and 2.16 eV below the conduction-band bottom.", "Counting from the valence-band top, the study from r²SCAN+rVV10's energies, in HSE06's gap of 2.4 eV, has (+2/−1) unsettled at 0.27 eV; (−1/−2) at 0.79 eV. That puts (−1/−2) 1.63 eV below HSE06's conduction-band bottom. That study's energy at a charge of −1 isn't plain r²SCAN's, whose self-interaction tends to spread a carrier. The trapped hole's energy is taken from its orbital, as calculated in the same structure without that carrier. Not all of that study's levels are settled.", "At a charge of −2, its 3 nearest Se (at first 3.13 Å away) move about 0.1 Å outwards, and its 3 nearest Te (at first 3.28 Å away) move by under 0.05 Å on average. At a charge of −1, with one unpaired electron and 50% of the atoms' spin on one Te, its 3 nearest Se (at first 3.13 Å away) move about 0.1 Å outwards, and its 3 nearest Te (at first 3.28 Å away) move about 0.1 Å inwards. At a charge of +2, one Te atom nearby moves 2.8 Å, into the empty site, and then has 2 Te at 2.98 Å and 2 Se at 3.06 Å.", "With self-interaction taken out, the study in r²SCAN traps a hole 0.79 eV from the valence-band top, at a charge of −1. Methods can differ by half an eV or more on such a carrier, even on one structure.", "These further numbers aren't settled. By DD-RSH-CAM's own states, at +2, +1, −1 and −2, (+2/−1) lies 0.68 eV above the valence-band top.", "At a charge of +2 it has in effect become Te on Sr's site beside a vacancy of Te. No barrier to that change was calculated, so a plain vacancy may persist, with other levels. Only the nearest neighbours are listed, so longer bonds may be left out."], "on_the_method": {"known_error": "This sort of defect wasn't checked systematically, but donors' levels deeper than 0.1 eV were 0.4 eV from measured ones on average, and anion vacancies' 0.2 eV."}}, "run_times": {"this_property": ["Our DFT code, r²SCAN DFPT permittivity and Born charges with their ground state (4 atoms, 108 k-points, further k-points of its own for the field's response): 37 s on 4 vCPUs (AMD EPYC).", "Our DFT code, RPA@r²SCAN dielectric matrix at one q-point with its ground state (4 atoms, 4 k-points, 1,118 empty bands, 150 eV screening cutoff): 5 s on 16 vCPUs (AMD EPYC).", "Our DFT code, DD-RSH-CAM single point (4 atoms, 108 k-points): 13 s on 16 vCPUs (AMD EPYC).", "Our DFT code, r²SCAN single point, 2 runs (4 atoms): 6 s (108 k-points) and 10 s (338 k-points) on 4 vCPUs (AMD EPYC).", "Our DFT code, r²SCAN single point with band energies, 2 runs (4 atoms, 108 k-points): 8 s (bands at 8 k-points) and 13 s (bands at 69 k-points) on 4 vCPUs (AMD EPYC).", "Our DFT code, HSE06 single point (4 atoms, 108 k-points): 14 s on 16 vCPUs (AMD EPYC).", "Our DFT code, r²SCAN single point with band energies (4 atoms, 196 k-points, bands at 4 k-points): 7 s on 4 vCPUs (AMD EPYC).", "Our DFT code, r²SCAN DFPT Γ-point phonons, permittivity and Born charges with their ground state (4 atoms, 108 k-points, further k-points of its own for the field's response): 47 s on 4 vCPUs (AMD EPYC).", "pydefect, finite-size charge corrections, 30 runs: 1 to 3 s each on 4 vCPUs (AMD EPYC), summing to 50 s.", "Its runs, timed or not, include those on the perfect crystal, and the semilocal search for the defect's structures."]}}